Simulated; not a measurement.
{"material": "rutile TiO₂ with 1 Ca for Ti and 2 interstitial H in 8 formula units, in the lowest arrangement found, stress-free", "wanted": "its permittivity, soft modes and gap, as a capacitor's dielectric", "series": ["rutile TiO₂ with 1 Ca for Ti in 8 formula units, made neutral, in the lowest arrangement found, stress-free: what makes it neutral changes", "rutile TiO₂ with 1 M for Ti and 2 interstitial H in 8 formula units, in the lowest arrangement found, stress-free: M changes", "rutile TiO₂ with n times 1 Ca for Ti and 2 interstitial H, in the lowest arrangement found, stress-free: the share changes"], "method": "Plane-wave PAW DFT in VASP 6.6.1 (a patched build, r10), at 0 K and without spin, in a neutral periodic cell, Ti₇CaH₂O₁₆. It has a cutoff of 600 eV, mostly the GW potentials, a correction for Pulay stress, and 16 k-points, moved a quarter of a step off Γ. The learned potential PET-MAD relaxed all 79 distinct arrangements of the added and missing atoms. It then searched for distortions from 222 shaken starts, and PBEsol relaxed its lowest 6 minima and went on from the lowest. The arrangements had two searches, of which the second and longer favoured symmetric ones, and replaced the first only if PBEsol put it 3 meV per formula unit lower. Each functional relaxed the atoms and the lattice itself, and went on downhill wherever a vibration at Γ was unstable, alone or with a strain, whose stiffness was taken from the learned potential. So only distortions with this cell's period were tried. Force constants are by central differences: along all 75 directions in PBEsol, and along the soft and polar ones (13 in r²SCAN+rVV10 and 15 in the LDA) in the others, with PBEsol's between the rest. Optical permittivities and Born charges are by perturbation theory, which VASP doesn't have for meta-GGAs. So each permittivity that is labelled r²SCAN+rVV10 has that functional's structure and forces, but PBEsol's optical part and Born charges on that structure. For fields of 1 MV/cm, the atoms are relaxed at fixed strain under the field's forces on their zero-field Born charges, with the symmetry that the field leaves. Gaps are on a finer mesh through Γ. A hybrid's is for the r²SCAN+rVV10 structure, as PBEsol's gap there plus the hybrid's change from it on a coarse mesh. The dielectric-dependent hybrid is PBE0 with its share of exact exchange set to 1 over PBEsol's mean optical permittivity there.", "definitions": "Permittivities are relative and at fixed strain, for one domain with classical ions at 0 K, and have no part from moving walls, hopping defects or carriers. a, b and c are the conventional axes of the ideal rutile structure, as this cell deforms them. Where it shears them, values along a, b and c are along the three perpendicular directions that lie nearest to them. A mean is a third of the trace. A numerical range is for every force constant being 0.1 eV/Å² stiffer or softer, and a permittivity is given as over a value where a direction that carries a dipole is too flat to resolve. The permittivity between two fields is the change in electric displacement over the change in field, each applied to the relaxed cell. An axis's soft mode is the lowest transverse vibration that gives at least a tenth of the ions' permittivity along it, or else the one that gives most. Where several give about a tenth, a slight change in the forces can change which that is. A negative frequency is an imaginary one. A polar distortion is one that allows a polarisation which the ions on their ideal sites wouldn't, and may be only a dopant's off-centring. Shifts are from the nearest ideal sites, less the anions' mean shift. Their polarisation has no part from the electrons, and includes that of the atoms that move around a dopant or vacancy, which isn't ferroelectricity. Space groups hold within 0.012 Å, and coordinations are Hoppe's effective ones. A cell's framework is the bonds of the cations on Ti's sites, up to 1.3 times each one's mean length. The cell counts as its phase while it keeps most of the ideal framework's bonds, gains few others, and keeps roughly its shape, so it may be tilted, distorted, or rebuilt around a dopant.", "known_errors": ["Against measurements, where the first method is judged by marks that were set beforehand. In these checks alone, a cell with any polar distortion counts as having a 1/ε of 0, since none of the measured crystals is ferroelectric.", "1/ε of rutile, anatase, SnO₂ and GeO₂ at room temperature, in r²SCAN+rVV10, PBEsol and the LDA: 7 values are off by a mean 27%, 31% and 21%, or with signs −23%, −31% and −19% (mark 20%). That misses.", "1/ε of rutile, titanates and BaZrO₃ under 50 K, in r²SCAN+rVV10, PBEsol and the LDA: 6 values are off by a mean 32%, 49% and 31%, or with signs −27%, −49% and −2.7% (mark 20%). That misses.", "1/ε between undoped oxides or their axes, in r²SCAN+rVV10, PBEsol and the LDA: 20 changes are off by 23%, 24% and 26% of their mean size (mark 50%); the sign is right in 20, 20 and 20 of 20 (mark 80%). That passes. Scored again afterwards, with each polar cell's own permittivity: 20 changes are off by 24%, 26% and 26% of their mean size; the sign is right in 20, 19 and 20 of 20.", "1/ε with doping or alloying, in rutile, perovskites and MgO, where Al in rutile has only a sign, in r²SCAN+rVV10, PBEsol and the LDA: 7 changes are off by 132%, 122% and 136% of their mean size (mark 50%); the sign is right in 8, 5 and 7 of 10 (mark 80%). That misses. Scored again afterwards, with each polar cell's own permittivity: 7 changes are off by 62%, 72% and 63% of their mean size; the sign is right in 8, 6 and 7 of 10.", "SrTiO₃'s permittivity between ±1 MV/cm at room temperature, from a fit that is probably extrapolated, and which of two directions in rutile a field lowers more, in r²SCAN+rVV10, PBEsol and the LDA: 1 value is off by 39%, 54% and 17%, or with signs 39%, 54% and 17% (mark 30%); the sign is right in 1, 1 and 1 of 1 (mark 100%). That misses.", "Undoped oxides' soft modes at room temperature, in r²SCAN+rVV10, PBEsol and the LDA: 11 values are off by a mean 17%, 27% and 15%, or with signs −14%, −27% and −9% (mark 15%). That misses.", "Undoped oxides' lattice constants at room temperature, in r²SCAN+rVV10, PBEsol and the LDA: 12 values are off by a mean 0.2%, 0.3% and 1.2%, or with signs −0.2%, −0.3% and −1.2% (mark 0.5%). That passes.", "Undoped oxides' optical permittivity, which for the first method is PBEsol's on its structure, in r²SCAN+rVV10, PBEsol and the LDA: 7 values are off by a mean 15%, 16% and 15%, or with signs 15%, 16% and 15% (mark 10%). That misses.", "Undoped oxides' gaps, mostly optical ones, in HSE06, the dielectric-dependent hybrid, r²SCAN+rVV10, PBEsol and the LDA: 18 values are off by a mean 8%, 6%, 29%, 42% and 40%, or with signs −2.6%, 3.0%, −29%, −42% and −40% (mark 10%); 11 changes are off by 38%, 20%, 38%, 48% and 43% of their mean size (mark 50%); the sign is right in 10, 11, 10, 9 and 10 of 11 (mark 80%). That passes.", "Undoped rutile TiO₂ is much too soft here. Its permittivity in r²SCAN+rVV10 is about 270 along a and 440 along c, against a measured 90 and 167 at room temperature, and 115 and 251 at 4 K (Samara and Peercy). So it probably turns polar too readily with strain or dopants. In PBEsol even the stress-free crystal distorts, by its vibration at (½, ½, ¼), which the real one doesn't.", "A ferroelectric cell's permittivity is that of one frozen domain. So a dopant or strain that makes it more polar can lower it here, and yet raise it at room temperature, by bringing the Curie point nearer. No such permittivity has a check against measurements.", "A finer k-mesh moved a soft mode's force constant by up to 0.1 eV/Å² in rutile, anatase and SrTiO₃, which is about 3% of a permittivity of 100, and 30% of one of 1,000. Equivalent axes can differ by as much. Four cases were repeated whole on finer meshes, which moved their gaps by under 1%.", "In the first 63 repeats in Quantum ESPRESSO, with other potentials, PBEsol's 1/ε differed by a median 3%. Soft crystals differed more: KTaO₃'s permittivity was about 330 here and 2,500 there, and BaO's 109 and 75.", "A doped cell is one arrangement, and not an average over them. So the arrangement, and the cell's shape, can decide the sign of a change, and of a trend with the share.", "The learned potential slightly favours polar forms. Of the first 135 cells that were searched again from another seed, two ended lower, by 1 and 4 meV per formula unit. "], "static_permittivity_along_a_b_c": {"r²SCAN+rVV10": [57.4, 71.5, 47.0], "PBEsol": [61.4, 78.5, 52.5], "LDA": [52.9, 69.9, 48.2]}, "mean_static_permittivity": {"r²SCAN+rVV10": 58.6, "PBEsol": 64.1, "LDA": 57.0}, "principal_static_permittivities": {"r²SCAN+rVV10": [27.8, 47.0, 101], "PBEsol": [29.0, 52.5, 111], "LDA": [29.8, 48.2, 93.0]}, "optical_permittivity_along_a_b_c": {"PBEsol on the r²SCAN+rVV10 structure": [6.0, 6.33, 6.57], "PBEsol": [5.97, 6.31, 6.54], "LDA": [6.14, 6.51, 6.71]}, "along b (the most polarisable axis in PBEsol)": {"static_permittivity's_numerical_range": {"r²SCAN+rVV10": [69.7, 73.5], "PBEsol": [76.1, 81.0], "LDA": [68.2, 71.7]}, "permittivity_between_fields_of_±1_MV_per_cm": {"r²SCAN+rVV10": 71.2, "PBEsol": 77.6, "LDA": 69.1}, "polarisation_gained_in_each_field_uC_per_cm2": {"r²SCAN+rVV10": [6.57, 5.86], "PBEsol": [7.28, 6.29], "LDA": [6.21, 5.85]}, "energy_stored_in_each_field_J_per_cm3": {"r²SCAN+rVV10": [3.33, 2.86], "PBEsol": [3.68, 3.05], "LDA": [3.1, 2.86]}}, "soft_mode_along_a_b_c_per_cm": {"r²SCAN+rVV10": [182, 155, 108], "PBEsol": [152, 152, 101], "LDA": [196, 170, 242]}, "its_share_of_the_ions'_permittivity": {"r²SCAN+rVV10": [0.41, 0.12, 0.15], "PBEsol": [0.12, 0.17, 0.16], "LDA": [0.5, 0.21, 0.3]}, "the_cell's_lowest_and_highest_optical_vibration_per_cm": {"PBEsol": [82, 3222]}, "gap_eV": {"r²SCAN+rVV10": 2.71, "PBEsol": 2.35, "LDA": 2.33, "HSE06": 3.89, "dielectric-dependent hybrid": 3.77}, "dielectric-dependent_hybrid's_share_of_exact_exchange": 0.159, "space_group": {"r²SCAN+rVV10": "Cm, whose arrangement is itself polar", "PBEsol": "Cm, whose arrangement is itself polar", "LDA": "Cm, whose arrangement is itself polar"}, "a_b_c_A": {"r²SCAN+rVV10": [4.582, 4.842, 3.024], "PBEsol": [4.584, 4.859, 3.014], "LDA": [4.492, 4.806, 2.992]}, "angles_deg": {"r²SCAN+rVV10": [90.0, 90.0, 93.8], "PBEsol": [90.0, 90.0, 94.0], "LDA": [90.0, 90.0, 93.2]}, "volume_per_formula_unit_A3": {"r²SCAN+rVV10": 33.47, "PBEsol": 33.48, "LDA": 32.25}, "mean_polar_shift_of_Ti_along_a_b_c_A": {"r²SCAN+rVV10": [-0.042, 0.015, 0.0], "PBEsol": [-0.041, 0.015, 0.0], "LDA": [-0.037, 0.016, 0.0]}, "polarisation_of_the_ions'_shifts_by_formal_charges_uC_per_cm2": {"r²SCAN+rVV10": 7.9, "PBEsol": 7.6, "LDA": 7.3}, "what_explains_them_in_r²SCAN+rVV10": {"by_element": {"Ti": {"mean_bond_A": 1.934, "shortest_bond_A": 1.85, "coordination": 5.3, "largest_shift_A": 0.31, "mean_PBEsol_born_charge_along_a_b_c_e": [5.49, 6.01, 6.35]}, "Ca": {"mean_bond_A": 2.256, "shortest_bond_A": 2.205, "coordination": 6.0, "largest_shift_A": 0.11, "mean_PBEsol_born_charge_along_a_b_c_e": [2.56, 2.71, 2.94]}, "O": {"largest_shift_A": 0.37, "mean_PBEsol_born_charge_along_a_b_c_e": [-2.67, -2.86, -3.0]}, "H": {"mean_bond_A": 0.979, "shortest_bond_A": 0.979, "coordination": 1.0, "largest_shift_A": 0.23, "mean_PBEsol_born_charge_along_a_b_c_e": [0.82, 0.52, 0.33]}}, "framework's_bonds": {"ideal": 48, "lost": 1, "new": 0}, "valence_edge": {"over_the_mean_potential_at_the_oxygen_cores_eV": 122.4, "elements'_shares": {"O": 0.97}}, "conduction_edge": {"over_the_mean_potential_at_the_oxygen_cores_eV": 125.11, "elements'_shares": {"Ti": 0.96}}}, "changes": {"from": "rutile TiO₂, stress-free", "1000 over the mean static permittivity": {"r²SCAN+rVV10": 14.0, "PBEsol": 13.5, "LDA": 13.4, "methods_agree_on_the_sign": "yes"}, "the permittivity between fields of ±1 MV/cm along the most polarisable axis": {"r²SCAN+rVV10": -232.8, "PBEsol": -337.4, "LDA": -202.9, "methods_agree_on_the_sign": "yes"}, "the gap, in eV": {"r²SCAN+rVV10": 0.5, "PBEsol": 0.48, "LDA": 0.49, "HSE06": 0.49, "dielectric-dependent hybrid": 0.77, "methods_agree_on_the_sign": "yes"}}, "r²SCAN+rVV10_structure": {"cell_A": [[4.425, 4.684, 0.0], [4.733, -4.995, 0.0], [-4.579, 0.155, -6.048]], "fractional_positions": {"Ti": "0.3695 0.9020 0.7448; 0.1170 0.5822 0.2500; 0.8746 0.4072 0.7552; 0.2465 0.2368 0.4983; 0.9982 0.9885 0.0017; 0.7321 0.7311 0.4812; 0.5010 0.4999 0.0188", "Ca": "0.6294 0.1121 0.2500", "O": "0.3442 0.1786 0.7493; 0.4113 0.5832 0.7590; 0.0462 0.7288 0.4902; 0.4375 0.7570 0.4896; 0.1328 0.3146 0.2500; 0.1036 0.9483 0.2500; 0.1979 0.5175 0.0104; 0.9024 0.0742 0.7410; 0.8449 0.6792 0.7507; 0.5600 0.2614 0.5453; 0.9877 0.3028 0.5520; 0.6016 0.4386 0.2500; 0.2647 0.9661 0.9547; 0.6857 0.0009 0.9480; 0.6405 0.7924 0.2500; 0.8059 0.4886 0.0098", "H": "0.0522 0.1018 0.7395; 0.5627 0.6123 0.7605"}}, "run_times": ["a search with the learned potential PET-MAD, 2 runs (26 atoms): 157 to 189 s each on 16 vCPUs (AMD EPYC, Intel Xeon).", "a search with the learned potential PET-MAD, 2 runs (26 atoms): 223 to 277 s each on 32 vCPUs (AMD EPYC).", "PBEsol relaxation in VASP, 14 runs (26 atoms): 186 to 1,100 s each on 16 vCPUs (AMD EPYC, Intel Xeon).", "PBEsol forces on displaced atoms in VASP, 16 runs (26 atoms): 617 to 1,375 s each on 16 vCPUs (AMD EPYC, Intel Xeon).", "r²SCAN+rVV10 relaxation in VASP, 2 runs (26 atoms): 994 to 1,174 s each on 16 vCPUs (AMD EPYC).", "PBEsol permittivity and Born charges by perturbation theory in VASP, 3 runs (26 atoms): 800 to 1,229 s each on 16 vCPUs (AMD EPYC).", "r²SCAN+rVV10 forces on displaced atoms in VASP, 11 runs (26 atoms): 832 to 1,318 s each on 16 vCPUs (AMD EPYC, Intel Xeon).", "r²SCAN+rVV10 relaxation under constant forces in VASP, 2 runs (26 atoms): 1,367 to 1,437 s each on 16 vCPUs (Intel Xeon).", "r²SCAN+rVV10 levels on a fine mesh in VASP (26 atoms): 574 s on 16 vCPUs (Intel Xeon).", "PBEsol relaxation under constant forces in VASP, 2 runs (26 atoms): 255 s each on 16 vCPUs (AMD EPYC, Intel Xeon).", "PBEsol levels on a fine mesh in VASP, 3 runs (26 atoms): 214 to 370 s each on 16 vCPUs (AMD EPYC, Intel Xeon).", "LDA relaxation in VASP, 2 runs (26 atoms): 256 to 748 s each on 16 vCPUs (AMD EPYC).", "LDA forces on displaced atoms in VASP, 9 runs (26 atoms): 93 to 1,080 s each on 16 vCPUs (AMD EPYC).", "LDA permittivity and Born charges by perturbation theory in VASP (26 atoms): 1,227 s on 16 vCPUs (AMD EPYC).", "LDA relaxation under constant forces in VASP, 2 runs (26 atoms): 300 to 330 s each on 16 vCPUs (AMD EPYC).", "LDA levels on a fine mesh in VASP (26 atoms): 271 s on 16 vCPUs (AMD EPYC).", "HSE06 single point in VASP, 2 runs (26 atoms): 549 to 693 s each on 32 vCPUs (AMD EPYC, Intel Xeon).", "dielectric-dependent hybrid single point in VASP (26 atoms): 609 s on 32 vCPUs (AMD EPYC)."]}